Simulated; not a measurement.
{"formula": "Zn3BeTe4", "space_group": "P-43m", "property": "core-level binding energy in X-ray photoemission", "of": {"line": "Te 3d5/2"}, "method": {"name": "HSE06 without the valence electrons' spin–orbit coupling, with a core electron taken out of one atom in a supercell of 32 atoms, and the valence electrons relaxed (ΔSCF)", "program": "dft", "known_error": "In our tests without moments, this calculation in HSE06 put 15 measured lines of elements past Ti too low by 0.4 to 2.8 eV, so only differences between one element's crystals should be set against measurements."}, "notes": ["The hole leaves the supercell charged. The DFT code adds 0.29 eV for its periodic images, with the electrons' permittivity of 7.6 that it gives in r²SCAN.", "Counted from the valence band's top, an energy tells as much of that top as of the atom's charge, and a spectrum that is counted from the Fermi level would lie higher.", "If the valence band's top is mainly of the p states of Te, spin–orbit coupling would raise it, and the energy with it, by tenths of an eV.", "The energies are the calculation's own, with no measured line to set their scale. In the supercell, the DFT code's search for a lower state of the electrons was off. Satellites, vibrations and surfaces are left out.", "The remaining notes are on the crystal's structure and ground state.", "The gap in r²SCAN+rVV10 is typically 20 to 30% too narrow, by our tests.", "With spin–orbit coupling a gap in r²SCAN+rVV10 is usually too narrow, so it needn't be nearer the real one than the gap without."], "values": {"binding_energy_from_the_valence_band_top_eV": 569.2, "counted_from": "the valence band's top"}, "structure": {"cell": {"a": 5.972}, "sites": [["Zn", "3c", 0, 0.5, 0.5], ["Be", "1a", 0, 0, 0], ["Te", "4e", 0.2393, 0.2393, 0.2393]], "relaxed_in": "r²SCAN+rVV10", "starting_structure": "a calculated one, made by putting other elements into a structure from the Materials Project or the Crystallography Open Database and relaxing it with the learned potential PET-OMat"}, "ground_state": {"method": "r²SCAN+rVV10", "program": "dft", "energy_above_hull_meV_per_atom": 12, "magnetic_order": "none"}, "notes_on_the_results": {"notes": ["The same calculation in plain r²SCAN gives 572.15 eV. Part of that difference is the core's own, and alike in all of the element's crystals."]}, "run_times": {"this_property": ["HSE06 single point (8 atoms, 32 k-points): 9 s on 16 vCPUs (AMD EPYC).", "r²SCAN DFPT permittivity and Born charges with their ground state (8 atoms, 5×5×5 k-mesh, further k-points of its own for the field's response): 41 s on 4 vCPUs (Intel Xeon 6975P-C).", "pydefect, image-charge correction: 3 s on 4 vCPUs (AMD EPYC).", "HSE06 ΔSCF core-level binding energy from a ground state and a spin-polarised core-hole run (32 atoms, 2×2×2 k-mesh): 12 min on 16 vCPUs (AMD EPYC).", "r²SCAN+rVV10 single point (8 atoms, 32 k-points): 6 s on 4 vCPUs (AMD EPYC).", "r²SCAN single point (8 atoms, 32 k-points): 5 s on 4 vCPUs (AMD EPYC).", "r²SCAN ΔSCF core-level binding energy from a ground state and a spin-polarised core-hole run (32 atoms, 2×2×2 k-mesh): 29 s on 16 vCPUs (AMD EPYC).", "Together these used 3.3 vCPU-hours."]}}